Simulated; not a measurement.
{"formula": "Ho", "space_group": "P6_3/mmc", "property": "the elastic constants, and the bulk, shear and Young's moduli", "method": {"name": "small strains, starting from the crystal as relaxed in vdW-DF3-opt2", "program": "VASP 6.6.1", "run_in": "vdW-DF3-opt2", "as_run": ["VASP strained the relaxed crystal, in vdW-DF3-opt2."], "in_general": "The cell is strained slightly along each independent direction, its atoms are relaxed, and the elastic constants are read from the stresses, in the ground state's own method and magnetic order. The moduli are Hill's means for a dense polycrystal at 0 K. They say how a perfect crystal gives at first, and nothing of when it yields or breaks. Our DFT code, VASP or ABINIT gives the forces and stresses, and our own scripts fit the constants to them. Outside our DFT code they also relax the atoms, and they correct VASP's stress for its cutoff.", "caveats": ["Our PAW files hold the 4f electrons of Ho in the core, as those of a trivalent ion, so its 4f moments and levels are left out unless a method treats that shell by name."]}, "notes": ["VASP strained the relaxed crystal, in vdW-DF3-opt2."], "values": {"bulk_modulus_in_GPa": 44, "shear_modulus_in_GPa": 27, "Young's_modulus_in_GPa": 67}, "structure": {"cell": {"a": 3.538, "c": 5.508}, "sites": [["Ho", "2c", "1/3", "2/3", 0.25]], "relaxed_in": "vdW-DF3-opt2", "starting_structure": "a measured one from the Crystallography Open Database"}, "notes_on_the_results": {"notes": ["Elastic constants in GPa (atoms relaxed under strains of about 2%, x along a and y in the plane of a and b): C₁₁ = 75.8, C₁₂ = 21.9, C₁₃ = 28.3, C₃₃ = 91.7, C₄₄ = 26.9.", "A polycrystal, by Hill's mean: bulk modulus 44.1 GPa, shear modulus 27.1 GPa, Young's modulus 67.5 GPa, Poisson's ratio 0.25."]}, "run_times": {"this_calculation": ["The learned potential PET-OMat, finite-difference Hessian to precondition DFT's relaxation, 4 runs (2 atoms): 1 to 8 s each on 4 vCPUs (AMD EPYC), summing to 17 s.", "VASP, vdW-DF3-opt2 relaxation in a fixed cell for the elastic constants, 4 runs (2 atoms, 7,935 k-points): from 73 s (1 step) to 7.4 min (3 steps) on 16 vCPUs (AMD EPYC), summing to 16 min.", "Together these used 4.2 vCPU-hours."]}}